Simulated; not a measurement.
{"molecule": "NiHF", "what": "How fluorohydridonickel ionises, takes up an electron and breaks into ions, in the gas", "formula": "HFNi", "about": "Each species is calculated as one molecule in vacuum, in its lowest form found. Molecules are chosen to fill series, and some have never been made.", "series": ["The ions of MHF, in the gas", "The ions of NiFX, in the gas", "The ions of NiHX, in the gas", "The ions of NiH₂₋ₙFₙ, in the gas", "Ions by the loss of H from MHF, in the gas", "Ions by the loss of X from NiFX, in the gas", "Ions by the loss of H from NiHX, in the gas", "Ions by the loss of F from MHF, in the gas", "Ions by the loss of F from NiFX, in the gas", "Ions by the loss of X from NiHX, in the gas"], "method": {"program": "PySCF 2.15.1, with density fitting. Our own code converges most of its orbitals, by direct minimisation, moves the atoms, and does some of its sums in a faster order.", "structures": "Relaxed in ωB97X-D3(BJ) and def2-TZVP (def2-SVP on C and H past 12 atoms), with core potentials beyond Kr, and with diffuse s and p functions for an anion. Differences of its forces gave the harmonic vibrations. Hirshfeld's charges and spins rest on spherical, spin-restricted Hartree–Fock atoms in their ground configurations, with fractional fillings.", "search": "A neutral's shapes, conformers and spins were searched with the learned potential OrbMol-v2, and then with DFT. Each ion was relaxed in its likely spins, first in def2-SVP, from the neutral's structure, from forms that the potential proposed and, with up to 8 atoms, from stretched and bent ones. It's the lowest form that any start reached, even if its bonds changed. Other isomers weren't searched for, and may lie lower.", "energies": "Differences of single points on those structures, with all electrons and scalar relativity (X2C), in x2c-TZVPPall with diffuse s, p and d functions (on H, x2c-TZVPall with a diffuse s). Each electronic state is the lowest found in ωB97X-D3(BJ), and the other methods start from it. Open shells are unrestricted, and so is a singlet where that was found to lower it. The main method is ωB97M-V, whose VV10 term is added after convergence, and B2GP-PLYP is a double hybrid. Each species has the spin that is lowest in ωB97M-V, unless all three other functionals put another lower. PBE0, and r²SCAN more so, tend to spread a hole or an extra electron too widely, which makes such ions too stable. An anion counts only if it holds its electron, in ωB97M-V and at its own structure, since the energy of one that doesn't depends on the basis.", "CCSD(T)": "On BHandHLYP's determinant of the same state, in x2c-QZVPPall with diffuse s to f functions (on H, x2c-TZVPPall with diffuse s and p). The empty orbitals are cut to the natural ones with fillings over about 10⁻⁴, and MP2 adds the rest. The valence is correlated, with the outer core of groups 1 to 12 and the filled d shell of groups 13 and 14. It isn't extrapolated to a complete basis.", "shared_terms": "Every method's value includes the same spin–orbit shift, from two-component X2C with Boettger's screening, in a split-valence basis, with 30% exact and 70% non-collinear Slater exchange, whose spin part is scaled where a transition metal's spin would otherwise change. In tests that scaling itself lowered a state by up to 0.14 eV (2% of an ionisation energy), and which states had it isn't recorded. The shift can also miss much of a degenerate level's lowering, which matters most in small radicals of heavy metals. Adiabatic values and thresholds are for 0 K, with the same unscaled zero-point energies. Vertical ones have none. An affinity is positive where the anion lies below the neutral.", "neutrals_whose_search_was_refined_in_PBE0-D3(BJ)_in_dft": ["NiHF", "NiF"]}, "checks_against_measurements": ["On 24 measured vertical ionisation energies of transition metals' compounds (d⁰ and d¹⁰ halides and oxides, metallocenes and two carbonyls), ωB97M-V is off by a mean of 0.22 eV (2.3%), which passes the limit of 5% that was set beforehand, as do its trends. It had no case like this one, so this counts as unchecked.", "On 23 measured adiabatic ionisation energies of transition metals' compounds (small oxides, carbonyls, Cp compounds and three monofluorides), ωB97M-V is off by a mean of 0.22 eV (2.9%), which passes the limit of 5% that was set beforehand, as do its trends. It had no case like this one, so this counts as unchecked.", "On 36 measured adiabatic electron affinities of transition metals' compounds (mostly oxides and carbonyls, with only two halides), ωB97M-V is off by a mean of 0.20 eV (9.8%), which passes the limit of 12% that was set beforehand, as do its trends. It had no case like this one, so this counts as unchecked.", "On 14 measured vertical detachment energies (two thirds of them of metal halides' closed-shell anions), ωB97M-V is off by a mean of 0.13 eV (2.7%), but that is too few to judge. It gave no value for 1 more. Its mean signed error is -2.0%, and its largest is 0.22 eV. Its differences between related molecules are 17% off, and 5 of the 5 that are clearly not zero have the right sign. The other methods' mean errors are PBE0-D3(BJ) 11.1% on 14, r²SCAN-D4 15.0% on 14, B2GP-PLYP-D3(BJ) 5.4% on 14, CCSD(T) 1.2% on 14.", "On 16 measured thresholds of dissociative ionisation (of halomethanes, three hydrides and three carbonyls), ωB97M-V is off by a mean of 0.25 eV (2.1%), which passes the limit of 3% that was set beforehand, as do its trends. It had no case like this one, so this counts as unchecked.", "Vertical affinities and the other thresholds have no check of their own."], "check_of_the_search": "120 of these molecules, of up to 25 atoms, were drawn at random and calculated again from other starts, with twice the search. Of 63 main-group ones, 59 kept their ionisation energies and adiabatic affinity within 0.05 eV (about 0.5% of an ionisation energy), and in 1 a value changed by over 0.2 eV or only one search found the ion. Of 57 with a transition metal, 54 kept their ionisation energies and adiabatic affinity within 0.05 eV (about 0.5% of an ionisation energy), and in none a value changed by over 0.2 eV or only one search found the ion.", "check_in_a_second_code": "Psi4 1.11 repeated ωB97M-V's single points for 56 small molecules drawn at random, from its own first guess and with no search for the electronic state. Of 99 adiabatic ionisation energies and affinities, 88 agree within 0.02 eV (about 0.2% of an ionisation energy, or 1% of an affinity), and 9 differ by over 0.1 eV. In 8 of those Psi4's total energies are the higher, as they would be if it stopped in a higher state. The median difference is 0.3 meV. ", "doubts": ["Some of these results are doubtful; see the notes after them."], "ionisation": {"vertical_ionisation_energy": {"eV": {"ωB97M-V": 11.67, "PBE0-D3(BJ)": 11.49, "r²SCAN-D4": 11.27, "B2GP-PLYP-D3(BJ)": 11.75, "CCSD(T)": 11.73}, "agreement": "They agree on its sign, and span 0.48 eV (4% of ωB97M-V's).", "of_which_eV": {"spin–orbit": 0.0}}, "adiabatic_ionisation_energy": {"the_ion_is": "rearranged", "eV": {"ωB97M-V": 7.93, "PBE0-D3(BJ)": 8.08, "r²SCAN-D4": 8.73, "B2GP-PLYP-D3(BJ)": 7.58, "CCSD(T)": 7.96}, "agreement": "They agree on its sign, and span 1.15 eV (15% of ωB97M-V's).", "of_which_eV": {"zero-point": 0.11, "spin–orbit": -0.01}}, "the_ion's_relaxation_from_the_neutral's_structure_in_ωB97M-V_eV": -3.85, "the_orbital_that_is_emptied_in_ωB97M-V": {"percent_on": {"Ni 3d": 80, "F 2p": 19}, "rms_radius_Å": 0.9, "without_that_electron_it_is_a": "quartet"}, "notes": ["NiHF⁺ has 1 stretched or broken Ni–H bond (2.78 Å) and 1 new F–H contact at a bonding distance (0.93 Å).", "A spectrum is unlikely to show the adiabatic value, since that form is so unlike the neutral, and a barrier may lie between them.", "In the search's def2-SVP, the lowest form with the neutral's bonds is a quartet 3.6 eV higher, which may not be a minimum."]}, "attachment": {"vertical_electron_affinity": {"eV": {"ωB97M-V": 1.86, "PBE0-D3(BJ)": 1.8, "r²SCAN-D4": 1.87, "B2GP-PLYP-D3(BJ)": 1.7, "CCSD(T)": 1.99}, "agreement": "They agree on its sign, and span 0.29 eV (16% of ωB97M-V's).", "of_which_eV": {"spin–orbit": 0.0}}, "adiabatic_electron_affinity": {"eV": {"ωB97M-V": 2.04, "PBE0-D3(BJ)": 1.94, "r²SCAN-D4": 1.94, "B2GP-PLYP-D3(BJ)": 2.17, "CCSD(T)": 2.05}, "agreement": "They agree on its sign, and span 0.23 eV (11% of ωB97M-V's).", "of_which_eV": {"zero-point": 0.03, "spin–orbit": 0.02}}, "anion's_vertical_detachment_energy": {"eV": {"ωB97M-V": 2.12, "PBE0-D3(BJ)": 2.04, "r²SCAN-D4": 2.09, "B2GP-PLYP-D3(BJ)": 2.23, "CCSD(T)": 2.16}, "agreement": "They agree on its sign, and span 0.19 eV (9% of ωB97M-V's).", "of_which_eV": {"spin–orbit": 0.01}}, "the_ion's_relaxation_from_the_neutral's_structure_in_ωB97M-V_eV": -0.13, "the_extra_electron's_orbital_in_the_relaxed_anion_in_ωB97M-V": {"percent_on": {"Ni 3d": 71, "Ni 4s": 25}, "rms_radius_Å": 1.2, "without_that_electron_it_is_a": "triplet"}}, "breaking": {"a_threshold_is": "The least energy that an electron has to bring, for two parts at rest in their lowest forms. An ion can appear later than that, since no barrier or rate of breaking is calculated, and attachment happens only at the molecule's resonances, which aren't calculated either. A negative threshold means that the step gives out energy. To break a bond into neutrals or an ion pair, an electron usually has to excite the molecule first, which can take several eV more than the energy given. Only the breaks that are listed were calculated, and another, such as one within a ligand or the loss of H2 or HX, may need less.", "breaks": [{"parts": [{"species": "NiF", "name": "nickel monofluoride", "spins": {"NiF": "doublet", "NiF⁺": "triplet", "NiF⁻": "triplet"}, "in_ωB97M-V_eV": {"adiabatic ionisation energy": 9.22, "adiabatic electron affinity": 1.43}}, {"species": "H", "name": "hydrogen atom", "spins": {"H": "doublet", "H⁺": "singlet", "H⁻": "singlet"}, "in_ωB97M-V_eV": {"adiabatic ionisation energy": 13.45, "adiabatic electron affinity": 0.76}}], "thresholds": [{"bond dissociation energy at 0 K": "NiHF → NiF + H", "eV": {"ωB97M-V": 2.76, "PBE0-D3(BJ)": 2.81, "r²SCAN-D4": 2.97, "B2GP-PLYP-D3(BJ)": 2.35, "CCSD(T)": 2.79}, "agreement": "They agree on its sign, and span 0.62 eV (22% of ωB97M-V's).", "of_which_eV": {"zero-point": -0.14, "spin–orbit": -0.02}}, {"dissociative ionisation": "e⁻ + NiHF → NiF⁺ + H + 2 e⁻", "eV": {"ωB97M-V": 11.98, "PBE0-D3(BJ)": 11.92, "r²SCAN-D4": 12.12, "B2GP-PLYP-D3(BJ)": 11.96, "CCSD(T)": 12.01}, "agreement": "They agree on its sign, and span 0.20 eV (2% of ωB97M-V's).", "of_which_eV": {"zero-point": -0.13, "spin–orbit": 0.0}, "dissociation_energy_of_NiHF⁺_into_these_in_ωB97M-V_eV": 4.05}, {"dissociative ionisation": "e⁻ + NiHF → NiF + H⁺ + 2 e⁻", "eV": {"ωB97M-V": 16.21, "PBE0-D3(BJ)": 16.45, "r²SCAN-D4": 16.57, "B2GP-PLYP-D3(BJ)": 15.93, "CCSD(T)": 16.39}, "agreement": "They agree on its sign, and span 0.64 eV (4% of ωB97M-V's).", "of_which_eV": {"zero-point": -0.14, "spin–orbit": -0.02}, "dissociation_energy_of_NiHF⁺_into_these_in_ωB97M-V_eV": 8.28}, {"dissociative attachment": "e⁻ + NiHF → NiF⁻ + H", "eV": {"ωB97M-V": 1.33, "PBE0-D3(BJ)": 1.29, "r²SCAN-D4": 1.33, "B2GP-PLYP-D3(BJ)": 1.39, "CCSD(T)": 1.38}, "agreement": "They agree on its sign, and span 0.10 eV (8% of ωB97M-V's).", "of_which_eV": {"zero-point": -0.15, "spin–orbit": 0.0}, "dissociation_energy_of_NiHF⁻_into_these_in_ωB97M-V_eV": 3.36}, {"dissociative attachment": "e⁻ + NiHF → NiF + H⁻", "eV": {"ωB97M-V": 1.99, "PBE0-D3(BJ)": 2.23, "r²SCAN-D4": 2.29, "B2GP-PLYP-D3(BJ)": 1.84, "CCSD(T)": 2.06}, "agreement": "They agree on its sign, and span 0.45 eV (23% of ωB97M-V's).", "of_which_eV": {"zero-point": -0.14, "spin–orbit": -0.02}, "dissociation_energy_of_NiHF⁻_into_these_in_ωB97M-V_eV": 4.03}, {"ion pair": "e⁻ + NiHF → NiF⁺ + H⁻ + e⁻", "eV": {"ωB97M-V": 11.22, "PBE0-D3(BJ)": 11.33, "r²SCAN-D4": 11.44, "B2GP-PLYP-D3(BJ)": 11.45, "CCSD(T)": 11.29}, "agreement": "They agree on its sign, and span 0.23 eV (2% of ωB97M-V's).", "of_which_eV": {"zero-point": -0.13, "spin–orbit": 0.0}}]}, {"parts": [{"species": "NiH", "name": "nickel monohydride", "spins": {"NiH": "doublet", "NiH⁺": "triplet", "NiH⁻": "triplet"}, "in_ωB97M-V_eV": {"adiabatic ionisation energy": 8.58, "adiabatic electron affinity": 0.34}}, {"species": "F", "name": "fluorine atom", "spins": {"F": "doublet", "F⁺": "triplet", "F⁻": "singlet"}, "in_ωB97M-V_eV": {"adiabatic ionisation energy": 17.43, "adiabatic electron affinity": 3.34}}], "thresholds": [{"bond dissociation energy at 0 K": "NiHF → NiH + F", "eV": {"ωB97M-V": 4.28, "PBE0-D3(BJ)": 4.28, "r²SCAN-D4": 4.55, "B2GP-PLYP-D3(BJ)": 4.74, "CCSD(T)": 4.38}, "agreement": "They agree on its sign, and span 0.46 eV (11% of ωB97M-V's).", "of_which_eV": {"zero-point": -0.06, "spin–orbit": 0.0}}, {"dissociative ionisation": "e⁻ + NiHF → NiH⁺ + F + 2 e⁻", "eV": {"ωB97M-V": 12.86, "PBE0-D3(BJ)": 12.77, "r²SCAN-D4": 13.09, "B2GP-PLYP-D3(BJ)": 12.89, "CCSD(T)": 12.97}, "agreement": "They agree on its sign, and span 0.32 eV (2% of ωB97M-V's).", "of_which_eV": {"zero-point": -0.06, "spin–orbit": 0.0}, "dissociation_energy_of_NiHF⁺_into_these_in_ωB97M-V_eV": 4.93}, {"dissociative ionisation": "e⁻ + NiHF → NiH + F⁺ + 2 e⁻", "eV": {"ωB97M-V": 21.71, "PBE0-D3(BJ)": 21.71, "r²SCAN-D4": 22.07, "B2GP-PLYP-D3(BJ)": 22.11, "CCSD(T)": 21.71}, "agreement": "They agree on its sign, and span 0.40 eV (2% of ωB97M-V's).", "of_which_eV": {"zero-point": -0.06, "spin–orbit": 0.0}, "dissociation_energy_of_NiHF⁺_into_these_in_ωB97M-V_eV": 13.78}, {"dissociative attachment": "e⁻ + NiHF → NiH⁻ + F", "eV": {"ωB97M-V": 3.93, "PBE0-D3(BJ)": 3.81, "r²SCAN-D4": 3.94, "B2GP-PLYP-D3(BJ)": 4.37, "CCSD(T)": 3.95}, "agreement": "They agree on its sign, and span 0.56 eV (14% of ωB97M-V's).", "of_which_eV": {"zero-point": -0.09, "spin–orbit": -0.01}, "dissociation_energy_of_NiHF⁻_into_these_in_ωB97M-V_eV": 5.97}, {"dissociative attachment": "e⁻ + NiHF → NiH + F⁻", "eV": {"ωB97M-V": 0.94, "PBE0-D3(BJ)": 1.06, "r²SCAN-D4": 1.26, "B2GP-PLYP-D3(BJ)": 1.39, "CCSD(T)": 1.04}, "agreement": "They agree on its sign, and span 0.45 eV (48% of ωB97M-V's).", "of_which_eV": {"zero-point": -0.06, "spin–orbit": 0.0}, "dissociation_energy_of_NiHF⁻_into_these_in_ωB97M-V_eV": 2.98}, {"ion pair": "e⁻ + NiHF → NiH⁺ + F⁻ + e⁻", "eV": {"ωB97M-V": 9.53, "PBE0-D3(BJ)": 9.55, "r²SCAN-D4": 9.8, "B2GP-PLYP-D3(BJ)": 9.53, "CCSD(T)": 9.63}, "agreement": "They agree on its sign, and span 0.27 eV (3% of ωB97M-V's).", "of_which_eV": {"zero-point": -0.06, "spin–orbit": 0.0}}]}], "notes": ["In ωB97M-V the lowest dissociative ionisation here is e⁻ + NiHF → NiF⁺ + H + 2 e⁻, at 11.98 eV. It's the lowest in the other methods too.", "In ωB97M-V the lowest dissociative attachment here is e⁻ + NiHF → NiH + F⁻, at 0.94 eV. It's the lowest in the other methods too."]}, "structures": [{"species": "NiHF", "spin": "triplet", "⟨S²⟩_in_ωB97M-V": 2.01, "spins_relaxed": ["singlet", "triplet"], "electronic_energies_of_other_low_spins_over_this_one_eV": {"singlet": {"ωB97M-V": 0.58, "PBE0-D3(BJ)": 0.6, "r²SCAN-D4": 0.58, "B2GP-PLYP-D3(BJ)": 0.76, "note": "This is a mixture of spins (⟨S²⟩ is 0.89 in ωB97M-V), so the pure singlet's gap may differ much. It's probably about twice as large."}}, "in_ωB97X-D3(BJ)": {"parts": [{"part": "Ni", "count": 1, "Hirshfeld_charge_e": 0.48, "Hirshfeld_spin": 1.85}, {"part": "H", "count": 1, "distances_Å": {"Ni–H": 1.522}, "Hirshfeld_charge_e": -0.13, "Hirshfeld_spin": 0.04}, {"part": "F", "count": 1, "distances_Å": {"Ni–F": 1.755}, "Hirshfeld_charge_e": -0.35, "Hirshfeld_spin": 0.1}], "angles_degrees": {"F–Ni–H": [154]}, "zero_point_energy_eV": 0.181, "harmonic_wavenumbers_cm⁻¹": "336 650 1938", "atoms_Å": "Ni 0.000 0.000 0.000; H 1.517 0.042 0.111; F -1.521 0.141 -0.866"}}, {"species": "NiHF⁺", "spin": "doublet", "⟨S²⟩_in_ωB97M-V": 0.75, "spins_relaxed": ["doublet", "quartet"], "starts_relaxed": {"by the learned potential": 44, "by DFT": 10}, "in_ωB97X-D3(BJ)": {"parts": [{"part": "Ni", "count": 1, "Hirshfeld_charge_e": 0.75, "Hirshfeld_spin": 0.99}, {"part": "H", "count": 1, "distances_Å": {"Ni–H": 2.781}, "Hirshfeld_charge_e": 0.3, "Hirshfeld_spin": 0.0}, {"part": "F", "count": 1, "distances_Å": {"Ni–F": 2.039}, "Hirshfeld_charge_e": -0.05, "Hirshfeld_spin": 0.01}], "angles_degrees": {"F–Ni–H": [14]}, "zero_point_energy_eV": 0.294, "harmonic_wavenumbers_cm⁻¹": "332 462 3947", "atoms_Å": "Ni 0.000 0.000 0.000; H 1.054 1.096 -2.328; F 0.457 0.503 -1.922"}}, {"species": "NiHF⁻", "spin": "doublet", "⟨S²⟩_in_ωB97M-V": 0.77, "spins_relaxed": ["doublet", "quartet"], "starts_relaxed": {"by the learned potential": 24, "by DFT": 9}, "in_ωB97X-D3(BJ)": {"parts": [{"part": "Ni", "count": 1, "Hirshfeld_charge_e": -0.28, "Hirshfeld_spin": 0.98}, {"part": "H", "count": 1, "distances_Å": {"Ni–H": 1.555}, "Hirshfeld_charge_e": -0.25, "Hirshfeld_spin": 0.0}, {"part": "F", "count": 1, "distances_Å": {"Ni–F": 1.85}, "Hirshfeld_charge_e": -0.47, "Hirshfeld_spin": 0.02}], "angles_degrees": {"F–Ni–H": [172]}, "zero_point_energy_eV": 0.154, "harmonic_wavenumbers_cm⁻¹": "369 494 1626", "atoms_Å": "Ni 0.000 0.000 0.000; H 1.491 -0.106 0.428; F -1.776 -0.119 -0.504"}}], "notes_on_the_results": {"doubts": ["In the reference determinant of B2GP-PLYP-D3(BJ), NiHF⁻ is a mixture of spins (⟨S²⟩ is 0.98, against 0.75 for a pure doublet), which makes B2GP-PLYP-D3(BJ) less sure.", "In r²SCAN-D4, NiF slid away from the electronic state that it started in.", "The methods disagree on the spin of NiF⁻: the singlet is lower in B2GP-PLYP-D3(BJ), by up to 0.20 eV. The relaxed NiF⁻ is taken as the triplet in every method.", "In ωB97M-V and CCSD(T), NiF⁻ slid away from the electronic state that it started in.", "In the reference determinant of B2GP-PLYP-D3(BJ), NiH is a mixture of spins (⟨S²⟩ is 1.41, against 0.75 for a pure doublet), which makes B2GP-PLYP-D3(BJ) less sure.", "The methods disagree on the spin of NiH⁻: the singlet is lower in B2GP-PLYP-D3(BJ), by up to 0.58 eV. The relaxed NiH⁻ is taken as the triplet in every method.", "The lowest state of NiHF⁺ at the neutral's structure differs from the neutral's by more than one electron's orbital, so a spectrum's first strong band may be another's.", "In the reference determinant of B2GP-PLYP-D3(BJ), NiHF⁻ at the neutral's structure is a mixture of spins (⟨S²⟩ is 1.17, against 0.75 for a pure doublet), which makes B2GP-PLYP-D3(BJ) less sure.", "In B2GP-PLYP-D3(BJ), NiHF at the anion's structure slid away from the electronic state that it started in."]}, "run_times": ["ωB97X-D3(BJ) relaxations of a neutral species, with its vibrations, and its single points in four functionals and with spin–orbit coupling, and its ions at that structure, its Hartree–Fock orbitals and its dipole in small fields, in PySCF, 5 runs (1 to 3 atoms): 6 to 289 s each on 4 vCPUs (AMD EPYC, Intel Xeon).", "CCSD(T) in a quadruple-zeta basis, in PySCF, 6 runs (2 to 3 atoms): 54 to 257 s each on 8 vCPUs (AMD EPYC, Intel Xeon).", "search over the ions' shapes, conformers and spins, with the learned potential OrbMol-v2 (3 atoms): 26 s on 4 vCPUs (AMD EPYC).", "ωB97X-D3(BJ) relaxations of a cation, with its vibrations, and its single points in four functionals and with spin–orbit coupling, in PySCF, 5 runs (1 to 3 atoms): 4 to 265 s each on 4 vCPUs (AMD EPYC, Intel Xeon).", "ωB97X-D3(BJ) relaxations of an anion, with its vibrations, and its single points in four functionals and with spin–orbit coupling, in PySCF, 5 runs (1 to 3 atoms): 4 to 317 s each on 4 vCPUs (AMD EPYC).", "CCSD(T) in a quadruple-zeta basis, in PySCF, 9 runs (1 to 2 atoms): 4 to 55 s each on 4 vCPUs (AMD EPYC, Intel Xeon).", "search over shapes, conformers and spins, with the learned potential OrbMol-v2 (2 atoms): 8 s on 4 vCPUs (Intel Xeon)."]}